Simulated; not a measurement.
{"formula": "Ca5(PO4)3F", "space_group": "P6_3/m", "property": "formation and cohesive energy", "units": {"formation energy": "eV per atom", "cohesive energy": "eV per atom"}, "notes": ["The measured volume is a single paper's, mostly at room temperature, and other papers' can differ from it by 1 or 2%.", "These energies are for 0 K, without zero-point motion, and without spin–orbit coupling unless their method names it.", "The starting structure is a measured one from the Crystallography Open Database, with 42 atoms in the primitive cell.", "A method without structure_from relaxed the crystal itself. Its time sums all of its runs on this crystal, with any search of magnetic orders. A method with structure_from starts from that ground state, whose runs its time leaves out, and so does one with relaxed_again_from, which then relaxes the crystal by its own method. Runs on elements and free atoms, which many crystals share, are mostly left out too. Machines differ, so like runs' times can differ severalfold. K-points are counted before symmetry."], "calculated": {"the local density approximation": [{"method": "LDA", "program": "our DFT code", "notes": ["Its PAW files were made for PBE, and in tests two programs' LDA formation energies typically differed by 0.01 eV per atom, and by 0.02 in oxides."], "values": {"formation energy": -3.358}, "volume_above_measured_percent": -5.4, "vCPU_hours": 0.33, "longest_run": "Our DFT code, LDA single point (42 atoms, 36 k-points, spin-polarised): 39 s on 4 vCPUs (Intel Xeon)"}], "GGAs": [{"method": "BLYP", "program": "our DFT code", "values": {"formation energy": -3.062}, "volume_above_measured_percent": 6.0, "vCPU_hours": 0.29, "longest_run": "Our DFT code, BLYP single point (42 atoms, 36 k-points, spin-polarised): 37 s on 4 vCPUs (Intel Xeon)"}, {"method": "PBE", "program": "our DFT code", "values": {"formation energy": -2.987}, "volume_above_measured_percent": 3.2, "vCPU_hours": 0.3, "longest_run": "Our DFT code, PBE single point (42 atoms, 36 k-points, spin-polarised): 36 s on 4 vCPUs (Intel Xeon)"}, {"method": "PBEsol", "program": "our DFT code", "values": {"formation energy": -3.08}, "volume_above_measured_percent": -1.2, "vCPU_hours": 0.33, "longest_run": "Our DFT code, PBEsol single point (42 atoms, 36 k-points, spin-polarised): 38 s on 4 vCPUs (Intel Xeon)"}, {"method": "revPBE", "program": "our DFT code", "values": {"formation energy": -2.834}, "volume_above_measured_percent": 7.0, "vCPU_hours": 0.32, "longest_run": "Our DFT code, revPBE relaxation (42 atoms, 36 k-points, 7 steps): 29 s on 16 vCPUs (Intel Xeon)"}, {"method": "RPBE", "program": "our DFT code", "values": {"formation energy": -2.823}, "volume_above_measured_percent": 8.1, "vCPU_hours": 0.32, "longest_run": "Our DFT code, RPBE single point (42 atoms, 36 k-points, spin-polarised): 41 s on 4 vCPUs (Intel Xeon)"}], "GGAs with dispersion forces": [{"method": "BEEF-vdW", "program": "VASP 6.6.1", "values": {"formation energy": -3.049}, "volume_above_measured_percent": 4.4}, {"method": "optB86b-vdW", "program": "VASP 6.6.1", "values": {"formation energy": -3.172}, "volume_above_measured_percent": -0.3}, {"method": "optB88-vdW", "program": "VASP 6.6.1", "values": {"formation energy": -3.235}, "volume_above_measured_percent": 0.2}, {"method": "PBE+D3", "program": "our DFT code", "values": {"formation energy": -3.079}, "volume_above_measured_percent": 0.2, "vCPU_hours": 0.26, "longest_run": "Our DFT code, PBE+D3 single point (42 atoms, 36 k-points, spin-polarised): 25 s on 4 vCPUs (AMD EPYC)"}, {"method": "rev-vdW-DF2", "program": "VASP 6.6.1", "values": {"formation energy": -3.154}, "volume_above_measured_percent": 0.0}, {"method": "revPBE+D3", "program": "our DFT code", "values": {"formation energy": -3.01}, "volume_above_measured_percent": 0.7, "vCPU_hours": 0.25, "longest_run": "Our DFT code, revPBE+D3 single point (42 atoms, 36 k-points, spin-polarised): 25 s on 4 vCPUs (AMD EPYC)"}, {"method": "rVV10", "program": "VASP 6.6.1", "values": {"formation energy": -3.145}, "volume_above_measured_percent": 1.4}, {"method": "vdW-DF-cx", "program": "VASP 6.6.1", "values": {"formation energy": -3.124}, "volume_above_measured_percent": -0.7}, {"method": "vdW-DF2", "program": "VASP 6.6.1", "values": {"formation energy": -3.207}, "volume_above_measured_percent": 5.3}, {"method": "vdW-DF3-opt2", "program": "VASP 6.6.1", "values": {"formation energy": -3.189}, "volume_above_measured_percent": -0.7}], "meta-GGAs": [{"method": "LAK", "program": "VASP 6.6.1", "values": {"formation energy": -3.283}, "volume_above_measured_percent": 0.2}, {"method": "MS2", "program": "VASP 6.6.1", "values": {"formation energy": -3.091}, "volume_above_measured_percent": -0.3, "notes_on_the_results": {"notes": ["Its formation energy is from fcc Ca (space group Fm-3m), black P (space group Cmce; measured enthalpies usually start from red P or else from white P, which lies higher), O₂ molecules and F₂ molecules."]}}, {"method": "revTPSS", "program": "VASP 6.6.1", "notes": ["In our tests this functional took one or more elements, which it isn't run on, to energies that seem too low by over 0.1 eV per atom. A compound could do the same."], "values": {"formation energy": -3.036}, "volume_above_measured_percent": 0.6, "notes_on_the_results": {"notes": ["Its formation energy is from fcc Ca (space group Fm-3m), black P (space group Cmce; measured enthalpies usually start from red P or else from white P, which lies higher), O₂ molecules and F₂ molecules."]}}, {"method": "r²SCAN", "program": "our DFT code", "values": {"formation energy": -3.257, "cohesive energy": 5.9}, "volume_above_measured_percent": -0.4, "vCPU_hours": 0.33, "longest_run": "Our DFT code, r²SCAN single point with band energies (42 atoms, 36 k-points, bands at 49 k-points): 21 s on 16 vCPUs (AMD EPYC)"}, {"method": "r²SCAN", "program": "VASP 6.6.1", "values": {"formation energy": -3.264, "cohesive energy": 5.89}, "volume_above_measured_percent": -0.6}, {"method": "r²SCAN+D3", "program": "our DFT code", "values": {"formation energy": -3.306}, "volume_above_measured_percent": -1.7, "vCPU_hours": 0.37, "longest_run": "Our DFT code, r²SCAN+D3 single point with band energies (42 atoms, 36 k-points, bands at 49 k-points): 20 s on 16 vCPUs (AMD EPYC)"}, {"method": "r²SCAN+D4", "program": "our DFT code", "values": {"formation energy": -3.295}, "volume_above_measured_percent": -1.3, "vCPU_hours": 0.35, "longest_run": "Our DFT code, r²SCAN+D4 single point (42 atoms, 96 k-points): 22 s on 16 vCPUs (AMD EPYC)"}, {"method": "r²SCAN+rVV10", "program": "our DFT code", "values": {"formation energy": -3.31, "cohesive energy": 6.01}, "volume_above_measured_percent": -1.6, "vCPU_hours": 0.45, "longest_run": "Our DFT code, r²SCAN+rVV10 single point (42 atoms, 96 k-points): 24 s on 16 vCPUs (AMD EPYC)"}, {"method": "SCAN", "program": "VASP 6.6.1", "values": {"formation energy": -3.293}, "volume_above_measured_percent": -1.3}], "hybrid functionals": [{"method": "B3LYP", "program": "our DFT code", "values": {"formation energy": -3.232}, "volume_above_measured_percent": 2.9, "vCPU_hours": 0.97, "longest_run": "Our DFT code, B3LYP relaxation (42 atoms, 12 k-points, 6 steps): 1.9 min on 16 vCPUs (Intel Xeon)"}, {"method": "HSE06", "program": "our DFT code", "values": {"formation energy": -3.121}, "volume_above_measured_percent": 0.7, "vCPU_hours": 0.76, "longest_run": "Our DFT code, HSE06 relaxation (42 atoms, 12 k-points, 6 steps): 63 s on 16 vCPUs (AMD EPYC)"}, {"method": "HSE06+D3", "program": "our DFT code", "values": {"formation energy": -3.224}, "volume_above_measured_percent": -2.6, "vCPU_hours": 0.86, "longest_run": "Our DFT code, HSE06+D3 relaxation (42 atoms, 12 k-points, 5 steps): 55 s on 16 vCPUs (AMD EPYC)"}, {"method": "HSEsol", "program": "our DFT code", "values": {"formation energy": -3.21}, "volume_above_measured_percent": -2.5, "vCPU_hours": 1.9, "longest_run": "Our DFT code, HSEsol relaxation (42 atoms, 12 k-points, 7 steps): 4.5 min on 16 vCPUs (AMD EPYC)"}, {"method": "PBE0", "program": "our DFT code", "values": {"formation energy": -3.135}, "volume_above_measured_percent": 0.6, "vCPU_hours": 1.1, "longest_run": "Our DFT code, PBE0 relaxation (42 atoms, 12 k-points, 6 steps): 73 s on 16 vCPUs (AMD EPYC)"}, {"method": "r²SCAN0", "program": "our DFT code", "values": {"formation energy": -3.317}, "volume_above_measured_percent": -1.5, "vCPU_hours": 0.85, "longest_run": "Our DFT code, r²SCAN0 relaxation (42 atoms, 12 k-points, 5 steps): 52 s on 16 vCPUs (AMD EPYC)"}, {"method": "r²SCANh", "program": "our DFT code", "values": {"formation energy": -3.283}, "volume_above_measured_percent": -0.8, "vCPU_hours": 0.79, "longest_run": "Our DFT code, r²SCANh relaxation (42 atoms, 12 k-points, 5 steps): 77 s on 16 vCPUs (AMD EPYC)"}]}, "without_a_value": [{"methods": ["AM05 in VASP"], "why": "It ran, and gave no value of this that we count. Its report says: Elemental O couldn't be calculated in AM05, so there is no formation energy."}, {"methods": ["OFR2 in VASP"], "why": "Our set-up doesn't run it."}]}